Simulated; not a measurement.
{"formula": "Cs6Hg2Cl", "space_group": "P2_1/c", "property": "orbital make-up of the electronic states", "method": {"name": "r²SCAN, with Löwdin's projections of the states", "program": "our DFT code", "known_error": "In our tests on 61 crystals, our DFT code and VASP agreed within 0.05 eV on a centre and 1 point on a share nine times in ten, but another choice of orbitals often changes a share by 10 to 60% of itself, and typically moves a centre by 0.1 eV, or by 0.3 for an early metal's d and 0.7 for a metal's p."}, "notes": ["Our DFT code projects the states on free atoms' orbitals, made orthogonal by Löwdin's method, and our own script averages over energy, so counts and shares are approximate.", "The values leave out spin–orbit coupling."], "caution": "The crystal's structure or ground state is in some doubt; see the notes after the results.", "structure": {"cell": {"a": 9.18, "b": 10.249, "c": 15.673, "beta": 125.92}, "sites": [["Cs", "4e", 0.0914, 0.1928, 0.4417], ["Cs", "4e", 0.2536, 0.6567, 0.4349], ["Cs", "4e", 0.3786, 0.0359, 0.253], ["Hg", "4e", 0.2205, 0.1149, 0.75], ["Cl", "2a", 0, 0, 0]], "relaxed_in": "r²SCAN", "starting_structure": "a calculated one from the Alexandria database"}, "values": {"filled_shells": null, "shares_at_the_fermi_level_percent": null}, "ground_state": {"method": "r²SCAN", "program": "our DFT code", "energy_above_hull_meV_per_atom": 42, "magnetic_order": "antiferromagnetic"}, "notes_on_the_results": {"notes": ["A run for this analysis departs from the ground state's: a moment differs by 0.22 μB. So one of the two isn't converged, or they are in different states. For that reason its figures, which follow, don't count as the crystal's values. Filled states per atom, of the shells that this analysis covers, with their centre, and in brackets their mean energies around the 10% and the 90% mark: Cs 5p, 6.0 electrons at −10.89 eV (−11.03 to −10.79); Hg 5d, 10.0 electrons at −7.68 eV (−7.71 to −7.63); Cl 3p, 5.8 electrons at −5.10 eV (−5.13 to −5.06). Energies are from the Fermi level, and states are counted down to −17 eV. A shell may have gaps between its marks, and a little weight in a distant band can pull either one far out.", "A run for this analysis departs from the ground state's: a moment differs by 0.22 μB. So one of the two isn't converged, or they are in different states. For that reason its figures, which follow, don't count as the crystal's values. States at the Fermi level, per eV and per atom of each element: Hg 5d 0.001 and Cl 3p 0.023. So the states there are 1% Cl 3p and 99% in other orbitals. All the states, of both spins, per eV and atom: 0.317 at the Fermi level. Below it they average 0.751 over 0.3 eV and 0.368 over 1.5 eV, and above it 0.715 and 1.050. Averaged over about 0.1 eV, the curve that gives those means has 0.804 at its own Fermi level, so the figures at the Fermi level depend much on how the states are smeared and sampled. Within 1.5 eV of the Fermi level, and averaged over about 0.1 eV, that density is highest (1.70) at +1.40 eV. Unaveraged, it is under 0.002, as in a gap or a very light band, from about −4.67 to −0.72 eV. The empty d shell of Cs isn't projected on, though those of Ca, Sr and Ba are. So the other atoms' figures take in part of that weight, and can read up to about a fifth higher than they would beside one of those three.", "The remaining notes are on the crystal's structure and ground state.", "Only some starts reach its moments, and DFT often gives such a metal moments that the real one lacks, so this one's may not be real.", "Spin–orbit coupling takes the ground state's density of states at the Fermi level from 0.32 to 0.00 per eV per atom."]}, "run_times": {"this_property": ["Our DFT code, r²SCAN single point with density of states, 2 runs (36 atoms, 36 k-points, 175-point k-mesh for the density of states, spin-polarised): 31 to 66 min each on 16 vCPUs (Intel Xeon).", "Our DFT code, r²SCAN single point with density of states, 2 runs (36 atoms, 96 k-points, 175-point k-mesh for the density of states, spin-polarised): 19 to 23 min each on 32 vCPUs (Intel Xeon).", "Together these used 48 vCPU-hours."]}}